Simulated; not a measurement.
{"material": "amorphous C₈₇Si₁₃ at 2.571 g/cm³", "nominal_atomic_percent": {"C": 87.0, "Si": 13.0}, "how_its_cells_were_made": "Learned potentials (NEPs) cooled 6 melts of about 100 atoms (starting temperature 4400 to 5300 K) at 47 to 660 K/ps, at the stated density. Of several coolings of each, the amorphous one of lowest energy was annealed by the learned potential PET-MAD. The amorphous ones were 3 from NEP89. VASP, in r²SCAN+rVV10 without spin, then relaxed each glass's atoms at 0 K. Springs hindered gas molecules from forming while it was hot. The density is an input. So fast a quench leaves far more dangling bonds than a real film has, and the composition may really crystallise or unmix.", "cell": "Number 1 of 3. One cell's values scatter about the glass's.", "atoms_in_the_cell": {"C": 87, "Si": 13}, "structure": {"method": "A learned potential's quench, last relaxed in r²SCAN+rVV10 by our DFT code.", "cubic_cell_side_angstrom": 9.693, "positions_angstrom": {"C": [[5.61, 6.86, 8.46], [8.56, 1.0, 0.25], [5.04, 2.32, 2.76], [7.89, 3.52, 6.04], [1.41, 0.54, 9.24], [3.53, 8.42, 8.12], [5.54, 6.96, 3.71], [5.23, 3.15, 7.35], [4.21, 7.23, 8.08], [7.58, 5.88, 7.5], [8.86, 6.19, 9.65], [6.74, 9.33, 7.25], [0.05, 2.77, 2.43], [4.3, 4.12, 7.0], [0.41, 5.98, 9.0], [7.79, 4.98, 6.19], [7.54, 7.76, 5.42], [5.48, 4.98, 0.47], [5.3, 0.53, 9.12], [2.91, 5.48, 9.54], [1.46, 7.75, 6.54], [8.97, 7.16, 5.79], [7.82, 3.97, 9.28], [7.17, 3.1, 4.89], [0.32, 5.37, 7.56], [1.58, 8.56, 3.76], [2.26, 2.5, 3.14], [4.58, 5.79, 3.27], [6.96, 5.35, 5.06], [3.63, 5.6, 4.43], [6.52, 4.22, 4.4], [8.3, 0.16, 7.53], [6.95, 7.06, 3.12], [6.45, 1.62, 2.97], [2.82, 0.7, 9.58], [0.14, 8.13, 6.5], [0.34, 1.16, 0.34], [1.17, 9.42, 8.08], [1.61, 6.08, 0.16], [7.68, 3.75, 1.14], [1.48, 6.82, 1.4], [0.22, 7.92, 3.41], [6.79, 6.7, 4.6], [1.91, 9.59, 4.61], [6.13, 5.91, 9.3], [2.72, 6.56, 4.61], [0.8, 1.94, 1.43], [7.3, 1.8, 4.22], [9.68, 5.27, 4.03], [8.71, 8.98, 3.45], [3.37, 0.23, 4.94], [0.2, 6.65, 4.66], [3.98, 5.43, 0.79], [2.14, 8.5, 7.56], [5.32, 1.89, 6.57], [7.67, 6.01, 2.23], [7.92, 1.29, 6.66], [7.26, 0.68, 5.2], [9.64, 9.31, 7.24], [6.64, 4.8, 1.62], [6.61, 6.98, 7.45], [7.85, 0.43, 8.92], [3.9, 0.13, 8.67], [8.79, 3.87, 2.14], [8.75, 5.02, 2.9], [5.55, 1.7, 0.33], [7.61, 5.5, 8.97], [4.6, 1.55, 1.49], [1.64, 4.12, 5.71], [3.19, 1.35, 1.09], [6.46, 0.93, 6.45], [8.82, 5.95, 6.75], [1.61, 5.37, 6.61], [0.22, 7.22, 1.96], [1.6, 6.59, 5.6], [6.48, 0.01, 8.66], [2.65, 6.89, 2.2], [6.77, 8.02, 6.65], [1.06, 3.14, 3.46], [3.76, 6.09, 2.02], [2.69, 7.63, 3.49], [0.82, 4.19, 4.45], [7.65, 9.0, 4.58], [2.14, 1.9, 1.86], [7.32, 8.56, 3.06], [8.44, 2.62, 6.86], [8.77, 6.65, 1.31]], "Si": [[9.08, 1.25, 3.65], [3.51, 4.0, 5.35], [0.65, 0.88, 5.54], [5.79, 9.64, 2.54], [1.63, 2.53, 6.82], [5.52, 4.2, 2.93], [7.23, 1.9, 1.25], [4.34, 8.54, 3.9], [9.44, 3.49, 8.16], [3.32, 5.52, 7.73], [5.93, 3.36, 9.05], [3.75, 2.07, 4.14], [3.65, 1.09, 6.67]]}}, "density": {"method": "It's an input.", "g_per_cm3": 2.57}, "pressure": {"method": "The static pressure at that density, in r²SCAN+rVV10 by our DFT code.", "known_error": "It was within 1.5 GPa of VASP's in 19 films. It depends on the quench, and isn't a prediction of a deposited film's stress.", "gpa": -4.4}, "thermal_conductivity": {"method": "Calculated by the harmonic theory of Allen and Feldman, in r²SCAN+rVV10 without spin, by our plane-wave PAW DFT code. That relaxed the cell's atoms again at its volume, to 0.003 eV/Å, and found its force constants by perturbation theory, at 500 eV and the k-point (¼, ¼, ¼). They were interpolated to 4×4×4 wavevectors, with the long-ranged forces of the Born charges. A mode's diffusivity sums its couplings to the others by the heat flux, and we gave that sum's delta function a Gaussian's standard deviation of 2.5 meV, which is four spacings of the lower half of the modes. The modes have Bose–Einstein statistics, and the structure is frozen at every temperature. Anharmonicity, the long free paths of sound waves, any electrons' heat and a film's interfaces are left out.", "known_error": "It failed its check, and can read far too low. For 17 films of silicon nitride, silicon and carbon at room temperature, it gave a median 0.7 of the measured value, and 0.4 to 1.0 for eight in ten. It told them apart no better than one constant does. Hydrogenated silicon came out at a third of the measured value, and a bulk diamond-like carbon at under a tenth. Three carbon films read 0.8 to 1.5 at room temperature, and 0.4 to 0.9 at 100 K.", "cautions": ["Some of these results are doubtful; see the notes after them."], "at_300_k_w_per_m_k": 1.53, "along_x_y_and_z_at_300_k_w_per_m_k": [1.78, 1.32, 1.49], "by_temperature_w_per_m_k": {"100 K": 0.431, "150 K": 0.759, "200 K": 1.06, "250 K": 1.32, "300 K": 1.53, "400 K": 1.83, "500 K": 2.02, "600 K": 2.15}, "notes_on_the_results": {"cautions": ["In this cell, halving or doubling the Gaussian changes the value at 100 K by 26%."]}}, "dielectric_response": {"method": "Perturbation theory in r²SCAN+rVV10 by our DFT code, on a shifted 2×2×2 mesh, with the ions' part from the harmonic modes at Γ. One soft mode can dominate that part in a cell.", "known_error": "These weren't checked against measurements, and defect levels in a quenched cell's gap can inflate them. In 16 cells the electronic constant was a median 7% above that of a method in VASP, and the static one 11%.", "electronic_dielectric_constant": 12.0, "static_dielectric_constant": 14.3, "mean_born_charges_e": {"C": -0.34, "Si": 2.28}}, "notes_on_the_results": {"remarks": ["3 of the 6 melts ended with crystallites or stacked layers, and are left out."]}, "run_times": ["r²SCAN+rVV10 relaxation, perturbation theory with a field and Allen–Feldman sums in our DFT code (100 atoms): 391 s on 16 vCPUs (AMD EPYC)."]}